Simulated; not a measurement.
{"formula": "K3TbGe3O8(OH)2", "space_group": "Pnma", "property": "orbital make-up of the electronic states", "method": {"name": "r²SCAN, with Löwdin's projections of the states", "program": "our DFT code", "known_error": "In our tests on 61 crystals, our DFT code and VASP agreed within 0.05 eV on a centre and 1 point on a share nine times in ten, but another choice of orbitals often changes a share by 10 to 60% of itself, and typically moves a centre by 0.1 eV, or by 0.3 for an early metal's d and 0.7 for a metal's p."}, "notes": ["Our DFT code projects the states on free atoms' orbitals, made orthogonal by Löwdin's method, and our own script averages over energy, so counts and shares are approximate.", "A shell's centre is the mean energy of the middle 80% of its filled states, over all its element's atoms, and its marks are the means around their 10% and 90% points. Its count includes its share of the bonds, so a formally empty shell has one too.", "What a shell has below the lowest energy that is counted, as in the 2s bands of N, O and F, is left out, so its count can be short.", "Energies are from the valence-band top, and states are counted down to −12 eV, or −17 for K 3p and Ge 4s. A shell may have gaps between its marks, so its centre is a mean and needn't be a level. Weight in a distant band can pull a mark far out, and the centre too.", "The shares of the highest filled and the lowest empty state are means over any states that are degenerate with them. Those within 0.3 eV can differ, since a flatter band nearby can outweigh that state.", "The d shell of Tb is wide enough to take in part of the neighbours' states, so its weight in the filled states can be too high.", "The remaining notes are on the crystal's structure and ground state.", "Tb is calculated as trivalent, with its 4f electrons held in the core, so their moment and levels are left out. Its PAW file is pslibrary's, regenerated with an added f projector that was set by agreement with VASP.", "Tb's filled 4f level can really lie above the anions' bands, and narrow the gap greatly.", "The gap in r²SCAN is usually too narrow, unless a real 4f level lies inside it."], "caution": "Some of these results are doubtful; see the notes after them.", "values": {"filled_shells": {"K 3p": {"electrons_per_atom": 6.0, "centre_eV": -11.33, "lower_mark_eV": -11.5, "upper_mark_eV": -11.2}, "Tb 5d": {"electrons_per_atom": 1.2, "centre_eV": -1.93, "lower_mark_eV": -4.5, "upper_mark_eV": -0.6}, "Ge 4s": {"electrons_per_atom": 0.6, "centre_eV": -6.6, "lower_mark_eV": -11.5, "upper_mark_eV": -4.7}, "Ge 4p": {"electrons_per_atom": 1.0, "centre_eV": -3.37, "lower_mark_eV": -5.7, "upper_mark_eV": -1.6}, "O 2p": {"electrons_per_atom": 5.0, "centre_eV": -1.71, "lower_mark_eV": -5.1, "upper_mark_eV": -0.2}, "H 1s": {"electrons_per_atom": 0.3, "centre_eV": -5.61, "lower_mark_eV": -7.4, "upper_mark_eV": -3.8}}, "shares_within_0.3_eV_of_the_valence_band_top_percent": {"O 2p": 97, "Ge 4p": 1, "the rest": 2}, "shares_within_0.3_eV_of_the_conduction_band_bottom_percent": {"Ge 4s": 12, "O 2p": 11, "H 1s": 2, "Ge 4p": 1, "the rest": 74}, "shares_of_the_highest_filled_state_percent": {"O 2p": 97, "the rest": 2}, "shares_of_the_lowest_empty_state_percent": {"Ge 4s": 11, "O 2p": 8, "H 1s": 1, "Ge 4p": 1, "the rest": 78}}, "structure": {"cell": {"a": 13.702, "b": 13.609, "c": 6.052}, "sites": [["K", "4c", 0.1293, 0.25, 0.0802], ["K", "8d", 0.1324, 0.0177, 0.4133], ["Tb", "4c", 0.458, 0.25, 0.9146], ["Ge", "4c", 0.2447, 0.25, 0.589], ["Ge", "8d", 0.0992, 0.599, 0.9112], ["O", "4c", 0.1198, 0.25, 0.5782], ["O", "4c", 0.2968, 0.25, 0.8465], ["O", "8d", 0.0324, 0.6298, 0.1448], ["O", "8d", 0.0401, 0.6269, 0.6677], ["O", "8d", 0.131, 0.029, 0.9148], ["O", "8d", 0.2195, 0.6473, 0.9228], ["H", "8d", 0.0711, 0.0687, 0.8832]], "relaxed_in": "r²SCAN", "starting_structure": "a measured one from the Crystallography Open Database"}, "ground_state": {"method": "r²SCAN", "program": "our DFT code", "energy_above_hull_meV_per_atom": 0, "magnetic_order_without_4f_moments": "none"}, "notes_on_the_results": {"notes": ["The highest energy at which K 3p holds most of the states is −11.17 eV, and the next band begins 3.40 eV above that.", "The rest of the states lies in shells that aren't named, such as most elements' outer s, or in no orbital, as between the atoms. At the conduction-band bottom it is so large that the named shells are a poor description. Most metals' empty p shells aren't projected on, so their neighbours' counts and shares take in part of that weight."]}, "run_times": {"this_property": ["Our DFT code, r²SCAN single point with density of states (76 atoms, 36 k-points, 144-point k-mesh for the density of states): 5.5 min on 16 vCPUs (Intel Xeon)."]}}